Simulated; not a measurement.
{"series": "V at the interfaces of Ru (hcp)", "what_changes": "the other material or the faces that meet", "about": "These values are gathered from the members' own records, and the series may have further members that aren't given here. A pair of members is compared in the methods that have both. The methods disagree on it if two put it in opposite orders, each by more than any stated margin, and it's otherwise too close to tell if one is within that margin. Signs are counted likewise. A percentage is null where the mean size is within the margin. Agreement between methods doesn't show that they're right.", "quantities": [{"quantity": "segregation energy, in eV: the guest's lowest form at the interface less its lowest in the bulk, so negative where it's bound", "methods_and_checks": ["r²SCAN relaxations, from a learned potential's search, with the other methods as single points on those structures, scaled to their own lattices. They're at 0 K, with one guest in a small periodic cell. In our tests on 6 cases at interfaces, twice the area moved the lowest segregation energy by 0.04 eV on average (8% of the mean size, and at most 0.11 eV), and the change in the work of separation by 0.07 eV on average (8% of the mean size, and at most 0.18 eV). Harder searches on other potentials found a form over 0.05 eV lower, in the bulk or at the interface, in none of 20 random cases, and on the faces in 4 of 20. None of those tests had a compound wire or SiO2. Too few measurements could be compared to pass or fail our segregation energies at interfaces. Against the only one, a loosely measured enthalpy at Al's interface with Al₂O₃, r²SCAN bound the guest too weakly, by 57% of the measured size."], "members": [{"member": "coincidence interface of Ru(0001) with β-Si3N4(0001)", "r²SCAN": -0.62, "PBEsol": -0.61, "RPBE": -0.58}, {"member": "coincidence interface of Ru(0001) with Ti-terminated TiN(111)", "r²SCAN": -0.12, "PBEsol": -0.13, "RPBE": -0.12}], "agreement": {"margin": 0.05, "all methods": {"on_each_member's_sign": {"agree": 2, "disagree": 0}, "on_each_pair's_order": {"agree": 1, "disagree": 0}}, "PBEsol against r²SCAN": {"on_each_member's_sign": {"agree": 2, "disagree": 0}, "on_each_pair's_order": {"agree": 1, "disagree": 0}, "mean_difference": 0.0, "mean_absolute_difference_as_percent_of_the_mean_size": 2.7, "mean_absolute_difference_in_changes_between_members_as_percent_of_their_mean_size": 4.0}, "RPBE against r²SCAN": {"on_each_member's_sign": {"agree": 2, "disagree": 0}, "on_each_pair's_order": {"agree": 1, "disagree": 0}, "mean_difference": 0.02, "mean_absolute_difference_as_percent_of_the_mean_size": 5.4, "mean_absolute_difference_in_changes_between_members_as_percent_of_their_mean_size": 8.0}}}, {"quantity": "change in the ideal work of separation, in eV for each guest, when the interface is parted into two free faces, with the guest on the face of the wire", "methods_and_checks": ["r²SCAN relaxations, from a learned potential's search, with the other methods as single points on those structures, scaled to their own lattices. They're at 0 K, with one guest in a small periodic cell. In our tests on 6 cases at interfaces, twice the area moved the lowest segregation energy by 0.04 eV on average (8% of the mean size, and at most 0.11 eV), and the change in the work of separation by 0.07 eV on average (8% of the mean size, and at most 0.18 eV). Harder searches on other potentials found a form over 0.05 eV lower, in the bulk or at the interface, in none of 20 random cases, and on the faces in 4 of 20. None of those tests had a compound wire or SiO2. This sort missed its lab check, of the sign of a guest's effect on adhesion. With the guest in the lowest form that counted on either face, r²SCAN (in some cases r²SCAN+rVV10) had the right sign in 12 of 13 cases where it lowers a measured adhesion, and in 6 of 11 where it raises one (3 of 11 before we found values on oxides' faces unsound, and stopped counting them). With the guest kept on the wire's face those were 9 of 13 and 9 of 11. Most of the measurements are loose, and a bare face can be far more reactive than a real one."], "members": [{"member": "coincidence interface of Ru(0001) with β-Si3N4(0001)", "note": "So its faces are metastable, and the value of a guest that disturbs them is unsure by up to about 0.7 eV. The bare Si3N4 is rough and soft. ", "r²SCAN": 0.04, "PBEsol": 0.08, "RPBE": 0.06}, {"member": "coincidence interface of Ru(0001) with Ti-terminated TiN(111)", "note": "In r²SCAN, PBEsol and RPBE, on the faces, the cell without the guest is magnetic, and the guest can change its moments. The clean Ru parts more easily within itself, so this isn't where the joint would break, and its own atoms may also gain by staying on the other face.", "r²SCAN": -0.46, "PBEsol": -0.4, "RPBE": -0.41}], "agreement": {"margin": 0.05, "all methods": {"on_each_member's_sign": {"agree": 1, "disagree": 0, "too_close_to_tell": 1}, "on_each_pair's_order": {"agree": 1, "disagree": 0}}, "PBEsol against r²SCAN": {"on_each_member's_sign": {"agree": 1, "disagree": 0, "too_close_to_tell": 1}, "on_each_pair's_order": {"agree": 1, "disagree": 0}, "mean_difference": 0.05, "mean_absolute_difference_as_percent_of_the_mean_size": 20.0, "mean_absolute_difference_in_changes_between_members_as_percent_of_their_mean_size": 4.0}, "RPBE against r²SCAN": {"on_each_member's_sign": {"agree": 1, "disagree": 0, "too_close_to_tell": 1}, "on_each_pair's_order": {"agree": 1, "disagree": 0}, "mean_difference": 0.035, "mean_absolute_difference_as_percent_of_the_mean_size": 14.0, "mean_absolute_difference_in_changes_between_members_as_percent_of_their_mean_size": 6.0}}}, {"quantity": "change in the ideal work of separation, in eV for each guest, when the interface is parted into two free faces, with the guest on the face of the other material", "methods_and_checks": ["r²SCAN relaxations, from a learned potential's search, with the other methods as single points on those structures, scaled to their own lattices. They're at 0 K, with one guest in a small periodic cell. In our tests on 6 cases at interfaces, twice the area moved the lowest segregation energy by 0.04 eV on average (8% of the mean size, and at most 0.11 eV), and the change in the work of separation by 0.07 eV on average (8% of the mean size, and at most 0.18 eV). Harder searches on other potentials found a form over 0.05 eV lower, in the bulk or at the interface, in none of 20 random cases, and on the faces in 4 of 20. None of those tests had a compound wire or SiO2. This sort missed its lab check, of the sign of a guest's effect on adhesion. With the guest in the lowest form that counted on either face, r²SCAN (in some cases r²SCAN+rVV10) had the right sign in 12 of 13 cases where it lowers a measured adhesion, and in 6 of 11 where it raises one (3 of 11 before we found values on oxides' faces unsound, and stopped counting them). With the guest kept on the wire's face those were 9 of 13 and 9 of 11. Most of the measurements are loose, and a bare face can be far more reactive than a real one."], "members": [{"member": "coincidence interface of Ru(0001) with β-Si3N4(0001)", "note": "So its faces are metastable, and the value of a guest that disturbs them is unsure by up to about 0.7 eV. The bare Si3N4 is rough and soft. ", "r²SCAN": 0.27, "PBEsol": 0.84, "RPBE": 0.62}, {"member": "coincidence interface of Ru(0001) with Ti-terminated TiN(111)", "note": "In r²SCAN, PBEsol and RPBE, on the faces, the cell without the guest is magnetic, and the guest can change its moments. The clean Ru parts more easily within itself, so this isn't where the joint would break, and its own atoms may also gain by staying on the other face.", "r²SCAN": 1.51, "PBEsol": 2.1, "RPBE": 1.69}], "agreement": {"margin": 0.05, "all methods": {"on_each_member's_sign": {"agree": 2, "disagree": 0}, "on_each_pair's_order": {"agree": 1, "disagree": 0}}, "PBEsol against r²SCAN": {"on_each_member's_sign": {"agree": 2, "disagree": 0}, "on_each_pair's_order": {"agree": 1, "disagree": 0}, "mean_difference": 0.58, "mean_absolute_difference_as_percent_of_the_mean_size": 65.2, "mean_absolute_difference_in_changes_between_members_as_percent_of_their_mean_size": 1.6}, "RPBE against r²SCAN": {"on_each_member's_sign": {"agree": 2, "disagree": 0}, "on_each_pair's_order": {"agree": 1, "disagree": 0}, "mean_difference": 0.265, "mean_absolute_difference_as_percent_of_the_mean_size": 29.8, "mean_absolute_difference_in_changes_between_members_as_percent_of_their_mean_size": 13.7}}}]}